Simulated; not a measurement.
{"formula": "V3Fe4Zn", "space_group": "R-3m", "property": "electric field gradients and quadrupole couplings", "method": {"name": "r²SCAN", "program": "dft", "known_error": "In our tests on 74 crystals, none a known magnet or with a U, 83 quadrupole couplings lay typically 10% from the measured ones, but small ones can be far off, and in four salts with nearly degenerate d orbitals Fe's Mössbauer splittings were mostly 1.6 to 3 times too large."}, "notes": ["The gradients are for atoms at rest. Vzz is the tensor's principal value of largest size. A coupling is the size of eQVzz/h, for the isotope's tabulated quadrupole moment Q (Stone, IAEA, INDC(NDS)-0833, 2021). A site's number counts its element's sites in the structure's order.", "The gradients are those of the magnetic state, whose order, uneven filling of the orbitals or slight distortion can give a site a gradient or an asymmetry that the structure's symmetry forbids. Where it makes a site's atoms differ, the largest is given. An NQR line leaves out the hyperfine field of that order, which would split it.", "The remaining notes are on the crystal's structure and ground state.", "r²SCAN puts the magnetic metals Cr, Fe and Co too low in energy beside many of their compounds, so one that has been made can seem unstable, most of all where that element is among its competing phases.", "r²SCAN can give a metal moments that are too large, or that the real one lacks, and can choose the wrong order."], "caution": "Some of these results are doubtful; see the notes after them.", "values": {"sites": {"V1": {"Vzz_1e21_V_per_m2": -0.4, "asymmetry": 0.0, "Vzz_axis": "along c (towards a neighbouring Fe)", "isotope": "51V", "quadrupole_coupling_size_MHz": 0.501, "highest_NQR_line_MHz": 0.107}, "V2": {"Vzz_1e21_V_per_m2": 0.4, "asymmetry": 0.0, "Vzz_axis": "along c (towards a neighbouring Fe)", "isotope": "51V", "quadrupole_coupling_size_MHz": 0.504, "highest_NQR_line_MHz": 0.108}, "Fe1": {"Vzz_1e21_V_per_m2": 0.69, "asymmetry": 0.0}, "Fe2": {"Vzz_1e21_V_per_m2": 1.44, "asymmetry": 0.0}, "Zn": {"Vzz_1e21_V_per_m2": 0.48, "asymmetry": 0.0, "isotope": "67Zn", "quadrupole_coupling_size_MHz": 1.41, "highest_NQR_line_MHz": 0.422}}}, "structure": {"cell": {"a": 4.138, "c": 20.405}, "sites": [["V", "3a", 0, 0, 0], ["V", "6c", 0, 0, 0.2459], ["Fe", "6c", 0, 0, 0.1208], ["Fe", "6c", 0, 0, 0.3728], ["Zn", "3b", 0, 0, 0.5]], "relaxed_in": "r²SCAN", "starting_structure": "a calculated one from the Alexandria database"}, "ground_state": {"method": "r²SCAN", "program": "dft", "energy_above_hull_meV_per_atom": 85, "magnetic_order": "ferrimagnetic"}, "notes_on_the_results": {"notes": ["By Löwdin's projections, V1's d orbitals hold 3.98 electrons, and dxy + dx²−y² − (dxz + dyz)/2 − dz² is +0.01, with z along the axis of Vzz; V2's d orbitals hold 4.00 electrons, and dxy + dx²−y² − (dxz + dyz)/2 − dz² is 0.00, with z along the axis of Vzz. These counts move charge from anions to cations, so they compare only between sites with like neighbours, and to about 0.03 electron. A positive imbalance makes Vzz more positive, but uneven p orbitals, which aren't counted, often outweigh it.", "At Fe1, Fe2 and Zn, a coarser mesh of k-points may change the gradient by up to a quarter, or by 0.04 × 10²¹ V/m² where it is small."]}, "run_times": {"this_property": ["r²SCAN single point with electric field gradients, 2 runs (8 atoms, spin-polarised): 43 s (2,048 k-points) and 75 s (4,000 k-points) on 16 vCPUs (AMD EPYC).", "r²SCAN single point (8 atoms, 864 k-points, spin-polarised): 97 s on 4 vCPUs (Intel Xeon).", "Together these used 38 vCPU-minutes."]}}